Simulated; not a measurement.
{"material": "amorphous Hf₅₇Si₃₅Ta₈ oxide", "family": "amorphous high-κ oxides", "design": {"base": "Hf", "second": "Si", "second_percent": 35, "third": "Ta", "third_percent": 8, "fourth": null, "fourth_percent": 0, "nitrogen": 0}, "nominal_atomic_percent": {"Hf": 18.75, "O": 67.11, "Si": 11.51, "Ta": 2.63}, "method": "One cell of this glass, which learned potentials quenched from the melt and DFT then relaxed. One cell's values scatter about the glass's. Springs kept the hot anions from pairing. So fast a quench leaves more disorder than a real glass has, and the composition may really crystallise or unmix. VASP then calculated the cells in r²SCAN+rVV10 at one k-point, without spin. A cell counts as relaxed if no force is over 0.15 eV/Å. A learned potential proposes how the ions follow a strain or a field, and directions in which it slides are pinned. That can leave one cell's modulus a fifth too high. The moduli are Voigt's averages, an upper bound. Neighbours are counted within 1.32 times the cation's usual distance to its three nearest anions, and their means are over the cations. The mean bond length averages each kind of bond's median. The formation energy is from the elements' crystals and molecules, whose runs had their own cutoff and k-meshes, with no correction. The electrons' responses are plain r²SCAN's. The spectrum is of independent electrons on a finer mesh, with the empty bands raised by HSE06's shift. Tauc's line is fitted where α is 30,000 to 200,000 per cm, and no gap is given where it ends well below the cells' lowest transitions. The index is at 633 nm, from ε∞ in a finite field, with that spectrum's dispersion.", "check_against_measurements": {"summary": "Against measurements on dense films and bulk glasses of oxides and oxynitrides, this method's mean error, and its root-mean-square error in a change, were: density 1% low and 5% (45 cases); Young's modulus 18% low and 21% (29 cases); index 1% high and 3% (34 cases); dielectric constant κ 3% low and 37% (76 cases); Tauc gap 13% low and 23% (31 cases, and 1 with no value). Over amorphous materials of all sorts, they were 1% high and 2% for 50 bond lengths, and 1% high and 13% for 53 coordination numbers. No formation energy or thermal conductivity was compared.", "properties": {"density": {"bar": "met", "least_change_taken_as_resolved": "12%"}, "Young's modulus": {"bar": "missed, with an error in a change of 21% (23% among films), against a bar of 11% and 64% for predicting no change", "least_change_taken_as_resolved": "26%"}, "refractive index": {"bar": "missed, with an error in a change of 4.1% among films, against a bar of 3.5% and 19% for predicting no change", "least_change_taken_as_resolved": "7%"}, "dielectric constant κ": {"bar": "missed, with an error in a change of 37% (45% among films), against a bar of 15% and 90% for predicting no change", "least_change_taken_as_resolved": "57%"}, "Tauc gap": {"bar": "missed, with an error in a change of 23%, against a bar of 9% and 39% for predicting no change", "least_change_taken_as_resolved": "26%"}, "mean bond length": {"bar": "missed, with an error in a change of 2.7% among films, against a bar of 2% and 22% for predicting no change", "least_change_taken_as_resolved": "4%"}, "mean coordination number": {"bar": "missed, with an error in a change of 13% (15% among films), against a bar of 10% and 69% for predicting no change", "least_change_taken_as_resolved": "17%"}}}, "atoms_in_the_cell": {"Hf": 19, "O": 67, "Si": 12, "Ta": 2}, "density_g_per_cm3": 6.384, "youngs_modulus_gpa": 101.672, "mean_coordination": 5.333, "mean_bond_length_angstrom": 1.967, "formation_energy_ev_per_atom": -3.37, "static_dielectric_constant": 11.01, "refractive_index": 1.844, "tauc_gap_ev": 5.439, "bulk_modulus_gpa": 73.78, "shear_modulus_gpa": 40.018, "electronic_dielectric_constant": 3.316, "hse06_gap_between_levels_at_gamma_ev": 5.242, "failures": [], "structure_from_the_learned_potential": {"cubic_cell_side_angstrom": 11.017, "positions_angstrom": {"Hf": [[0.227, 4.31, 3.861], [8.981, 5.965, 8.787], [2.193, 0.483, 9.444], [4.935, 7.626, 5.719], [5.01, 8.669, 8.976], [0.416, 8.604, 9.752], [0.063, 6.04, 1.029], [8.136, 3.064, 4.76], [8.062, 9.653, 9.825], [1.843, 2.371, 1.064], [2.231, 6.983, 3.9], [1.646, 9.606, 1.803], [4.933, 5.522, 9.379], [10.167, 3.335, 7.216], [4.427, 7.605, 1.602], [3.204, 5.09, 6.409], [8.245, 8.62, 6.697], [10.242, 0.334, 7.202], [1.552, 4.63, 9.691]], "O": [[8.795, 6.823, 7.005], [1.681, 2.464, 9.927], [8.549, 3.424, 1.46], [10.007, 9.58, 5.792], [10.911, 8.139, 0.922], [9.219, 1.814, 6.107], [0.968, 4.27, 0.614], [5.696, 4.351, 0.318], [10.901, 1.912, 1.132], [7.449, 5.883, 1.755], [7.001, 1.895, 8.12], [2.119, 0.498, 2.487], [9.543, 7.918, 9.282], [9.646, 1.775, 8.641], [1.535, 9.7, 6.19], [9.868, 5.585, 2.759], [6.692, 8.447, 5.561], [4.301, 5.707, 2.114], [7.772, 0.541, 10.167], [4.771, 5.694, 5.457], [1.371, 2.687, 3.395], [7.981, 3.198, 10.083], [8.385, 9.012, 1.238], [6.011, 0.597, 1.581], [0.386, 0.242, 4.501], [7.1, 1.805, 3.671], [0.771, 1.968, 6.886], [3.529, 3.222, 1.754], [6.925, 8.714, 8.352], [2.674, 1.104, 5.095], [7.148, 5.819, 9.689], [3.007, 0.858, 7.718], [8.643, 0.85, 1.813], [5.547, 4.108, 8.185], [3.865, 9.704, 1.447], [7.788, 4.968, 4.211], [9.825, 2.744, 3.422], [4.054, 7.853, 3.882], [3.955, 10.321, 9.598], [1.727, 5.226, 5.034], [4.061, 9.135, 7.046], [0.952, 6.564, 10.253], [0.959, 8.613, 3.931], [3.342, 1.093, 0.173], [2.94, 5.275, 8.381], [6.554, 3.196, 5.919], [8.281, 4.168, 7.65], [1.584, 9.929, 10.883], [10.758, 10.235, 2.208], [0.535, 10.611, 8.585], [10.144, 4.28, 5.502], [2.389, 7.748, 1.916], [2.638, 7.321, 6.044], [9.419, 5.545, 10.899], [1.926, 8.317, 8.432], [3.1, 3.185, 6.499], [3.42, 4.861, 10.722], [10.809, 4.757, 8.527], [8.364, 7.6, 3.495], [6.133, 8.258, 2.196], [4.651, 7.354, 10.542], [4.959, 6.915, 7.885], [7.459, 10.188, 3.374], [8.764, 10.272, 7.945], [1.224, 5.703, 2.703], [9.958, 10.035, 10.609], [6.105, 9.619, 10.595]], "Si": [[9.537, 2.202, 1.9], [0.418, 9.708, 5.006], [1.62, 1.156, 3.886], [4.231, 4.471, 1.092], [7.548, 8.738, 2.666], [2.49, 8.665, 6.987], [8.12, 1.815, 9.288], [8.312, 5.981, 3.122], [6.779, 3.374, 7.469], [9.934, 9.481, 1.103], [2.409, 1.765, 6.558], [7.266, 0.622, 2.635]], "Ta": [[7.677, 4.638, 0.3], [4.78, 10.852, 0.367]]}}, "structure_relaxed_by_dft": {"cubic_cell_side_angstrom": 11.032, "positions_angstrom": {"Hf": [[0.229, 4.322, 3.865], [9.004, 5.961, 8.804], [2.182, 0.477, 9.466], [4.947, 7.646, 5.716], [5.017, 8.689, 8.985], [0.412, 8.62, 9.765], [0.071, 6.057, 1.03], [8.156, 3.065, 4.781], [8.077, 9.657, 9.839], [1.843, 2.383, 1.061], [2.247, 6.985, 3.898], [1.657, 9.62, 1.807], [4.933, 5.542, 9.397], [10.187, 3.33, 7.237], [4.432, 7.634, 1.599], [3.211, 5.108, 6.422], [8.264, 8.623, 6.721], [10.251, 0.32, 7.207], [1.557, 4.642, 9.703]], "O": [[8.855, 6.834, 7.026], [1.687, 2.476, 9.934], [8.552, 3.425, 1.457], [10.022, 9.581, 5.8], [10.928, 8.157, 0.924], [9.232, 1.818, 6.116], [0.98, 4.285, 0.615], [5.699, 4.36, 0.324], [10.917, 1.927, 1.131], [7.443, 5.884, 1.768], [7.003, 1.916, 8.145], [2.124, 0.491, 2.504], [9.55, 7.929, 9.303], [9.652, 1.768, 8.639], [1.532, 9.71, 6.198], [9.883, 5.584, 2.745], [6.723, 8.428, 5.566], [4.283, 5.732, 2.106], [7.783, 0.534, 10.173], [4.774, 5.715, 5.458], [1.371, 2.695, 3.396], [8.01, 3.215, 10.091], [8.4, 9.03, 1.239], [6.02, 0.576, 1.597], [0.384, 0.248, 4.517], [7.129, 1.8, 3.688], [0.766, 1.961, 6.909], [3.529, 3.226, 1.754], [6.944, 8.707, 8.365], [2.669, 1.122, 5.111], [7.162, 5.822, 9.702], [3.003, 0.847, 7.739], [8.657, 0.849, 1.814], [5.547, 4.129, 8.192], [3.865, 9.717, 1.442], [7.827, 4.976, 4.233], [9.838, 2.756, 3.423], [4.063, 7.877, 3.877], [3.947, 10.332, 9.621], [1.733, 5.236, 5.037], [4.076, 9.153, 7.046], [0.945, 6.573, 10.261], [0.978, 8.633, 3.93], [3.323, 1.084, 0.181], [2.94, 5.297, 8.397], [6.562, 3.203, 5.926], [8.295, 4.175, 7.656], [1.586, 9.932, 10.894], [10.781, 10.259, 2.211], [0.522, 10.62, 8.597], [10.178, 4.268, 5.516], [2.392, 7.753, 1.914], [2.644, 7.334, 6.052], [9.429, 5.566, 10.919], [1.945, 8.349, 8.451], [3.082, 3.2, 6.547], [3.422, 4.861, 10.731], [10.821, 4.755, 8.547], [8.385, 7.605, 3.488], [6.147, 8.27, 2.194], [4.662, 7.367, 10.554], [4.96, 6.935, 7.902], [7.483, 10.199, 3.383], [8.779, 10.275, 7.958], [1.217, 5.722, 2.71], [9.974, 10.047, 10.62], [6.109, 9.63, 10.595]], "Si": [[9.547, 2.207, 1.902], [0.418, 9.72, 5.007], [1.621, 1.164, 3.894], [4.231, 4.482, 1.094], [7.563, 8.75, 2.669], [2.501, 8.685, 6.996], [8.133, 1.822, 9.306], [8.329, 5.983, 3.124], [6.784, 3.39, 7.478], [9.951, 9.507, 1.107], [2.407, 1.768, 6.585], [7.28, 0.618, 2.646]], "Ta": [[7.684, 4.654, 0.302], [4.787, 10.874, 0.359]]}}, "run_times": ["melt and quench on the learned potential PET-MAD-S 1.6 (with VASP's single points, to correct its pressure), 6 runs (97 to 101 atoms): 4,766 to 6,353 s each on 4 vCPUs (AMD EPYC, Intel Xeon).", "r²SCAN+rVV10 relaxation in VASP, 6 runs (97 to 101 atoms): 282 to 1,496 s each on 16 vCPUs (AMD EPYC, Intel Xeon).", "r²SCAN response to a field in VASP, 4 runs (97 to 101 atoms): 2,161 to 2,427 s each on 16 vCPUs (AMD EPYC).", "r²SCAN response to a field in VASP (again, by damped steps, as the Born charges had missed their sum rule) (100 atoms): 2,814 s on 16 vCPUs (Intel Xeon).", "r²SCAN+rVV10 force constants in VASP, 4 runs (97 to 101 atoms): 531 to 1,106 s each on 16 vCPUs (AMD EPYC, Intel Xeon).", "r²SCAN+rVV10 elastic constants in VASP, 6 runs (97 to 101 atoms): 953 to 1,765 s each on 16 vCPUs (AMD EPYC, Intel Xeon).", "HSE06 levels in VASP, 4 runs (97 to 101 atoms): 152 to 253 s each on 16 vCPUs (AMD EPYC).", "r²SCAN optical spectrum in VASP, 4 runs (97 to 101 atoms): 473 to 924 s each on 16 vCPUs (AMD EPYC, Intel Xeon)."]}